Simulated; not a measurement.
{"formula": "CsAu2AsS4", "space_group": "I222", "property": "effective masses", "method": {"name": "r²SCAN+rVV10 without spin–orbit coupling or phonons, as the bare bands' conductivity masses, averaged over each edge's carriers at 300 K", "program": "The DFT code and BoltzTraP2 26.3.1", "known_error": "In our tests against HSE06 with spin–orbit coupling, r²SCAN's mean masses were 8% off for the electrons of 12 semiconductors and 13% off for the holes of nine, which were mostly too light."}, "notes": ["A carrier's mass is the harmonic mean over directions.", "The distance to the next band is the least at one k-point, among the states within 0.1 eV of the edge.", "Spin–orbit coupling on its heavy atoms can change the masses markedly.", "Coordinates of k are in the reciprocal axes of the conventional cell.", "The remaining notes are on the crystal's structure and ground state.", "The gap in r²SCAN+rVV10 is typically 20 to 30% too narrow, by our tests."], "values": {"electron_mass_mₑ": 1.5, "electron_masses_by_direction_mₑ": {"along c": 1.1, "along b": 1.3, "along a": 2.7}, "electron_density_of_states_mass_mₑ": 2.4, "effective_density_of_conduction_states_at_300_K_per_cm3": 9.2e+19, "conduction_bottom_at": "zone-boundary point k = (0, 0, 1)", "distance_to_the_next_conduction_band_eV": 1.21, "hole_mass_mₑ": 0.8, "hole_masses_by_direction_mₑ": {"along b": 0.57, "along c": 0.67, "along a": 2.0}, "hole_density_of_states_mass_mₑ": 0.91, "effective_density_of_valence_states_at_300_K_per_cm3": 2.2e+19, "valence_top_at": "zone-boundary point k = (0, 0, 1)", "distance_to_the_next_valence_band_eV": 0.44}, "structure": {"cell": {"a": 6.18, "b": 8.133, "c": 8.877}, "sites": [["Cs", "2a", 0, 0, 0], ["Au", "4j", 0, 0.5, 0.1672], ["As", "2c", 0, 0, 0.5], ["S", "8k", 0.1937, 0.1614, 0.3525]], "relaxed_in": "r²SCAN+rVV10", "starting_structure": "a calculated one from the Alexandria database"}, "ground_state": {"method": "r²SCAN+rVV10", "program": "dft", "energy_above_hull_meV_per_atom": 40, "magnetic_order": "none"}, "run_times": {"this_property": ["r²SCAN+rVV10 single point with band energies, 2 runs (8 atoms, 45 k-points): 11 s (bands at 1 k-point) and 20 s (bands at 51 k-points) on 4 vCPUs (Intel Xeon).", "r²SCAN+rVV10 single point with band energies, 4 runs (8 atoms, 45 k-points): from 10 s (bands at 277 k-points) to 37 s (bands at 320 k-points) on 16 vCPUs, summing to 80 s.", "BoltzTraP2, band interpolation and Boltzmann transport (8 atoms, 2 bands, 550 irreducible k-points): 4 s on 4 vCPUs (Intel Xeon).", "Together these used 24 vCPU-minutes."]}}